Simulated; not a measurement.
{"formula": "YAu", "space_group": "Pm-3m", "property": "surface energy and work function", "of": {"face": "(1 1 0)", "termination": "YAu, with YAu at 2.54 Å beneath it as cut"}, "method": {"name": "r²SCAN on a slab", "program": "dft", "known_error": "In our r²SCAN tests, work functions were 0.2 eV too low on average and up to 0.7 (37 faces of 16 crystals), and five elements' mean surface energies within 21% of measurement; compounds' are untested."}, "notes": ["The surface stress is rough: in our test on one face of a metal, it went from 0.8 to 1.9 N/m with the mesh and the thickness.", "The cut breaks 22.0 Y–Au (3.10 Å), 11.0 Au–Au (3.59 Å) and 11.0 Y–Y (3.59 Å) bonds per nm², for the two new faces together.", "The slab is bare and stoichiometric. A learned potential (PET-OMat) chose its cut and starting positions, from which r²SCAN relaxed it. A reconstruction may have been missed, and no other thickness was tried.", "The values leave out spin–orbit coupling.", "The remaining notes are on the crystal's structure and ground state.", "A real form can lie above another if it is made at high pressure or temperature. DFT can also misrank two forms, as r²SCAN puts rutile above anatase, and hcp Co above bcc."], "structure": {"cell": {"a": 3.585}, "sites": [["Y", "1a", 0, 0, 0], ["Au", "1b", 0.5, 0.5, 0.5]], "relaxed_in": "r²SCAN", "starting_structure": "a measured one from the Crystallography Open Database", "slab": {"atoms": 12, "thickness_A": 15.2, "surface_cell": {"a": 3.59, "b": 5.07, "gamma": 90.0}}}, "values": {"surface_energy_J_per_m2": 1.07, "work_function_eV": 3.34, "tensile_surface_stress_averaged_over_directions_N_per_m": 1.8, "outer_atoms_move_out_from_slab_middle_A": {"Y": 0.05, "Au": -0.22}}, "ground_state": {"method": "r²SCAN", "program": "dft", "energy_above_hull_meV_per_atom": 41, "magnetic_order": "none"}, "notes_on_the_results": {"notes": ["The remaining notes are on the crystal's structure and ground state.", "The crystal lies 41 meV per atom above another structure of this formula, one from the Materials Project in space group Cmcm."]}, "run_times": {"this_property": ["The learned potential PET-OMat, first guess at the structure, which DFT may not use (2 atoms): 7 s on 4 vCPUs (AMD EPYC).", "The learned potential PET-OMat, screening and relaxations of candidate slabs, 3 runs (at most 112 atoms): from 21 s (1 face) to 34 s (7 faces) on 16 vCPUs (AMD EPYC), summing to 83 s.", "r²SCAN relaxation in a fixed cell, 3 runs (cell with vacuum): from 18 s (12 atoms, 88 k-points, 4 steps) to 24 s (16 atoms, 64 k-points, 5 steps) on 16 vCPUs, summing to 61 s.", "r²SCAN relaxation in a fixed cell (8 atoms, 121 k-points, cell with vacuum, 4 steps): 26 s on 4 vCPUs (Intel Xeon).", "r²SCAN relaxation in a fixed cell (32 atoms, 40 k-points, cell with vacuum, 5 steps): 5 s on one H100 GPU.", "r²SCAN single point, 7 runs: from 11 s (2 atoms, 4,864 k-points) to 96 s (4 atoms, 2,464 k-points) on 4 vCPUs (Intel Xeon), summing to 5.2 min.", "r²SCAN single point, 3 runs (cell with vacuum): from 14 s (16 atoms, 121 k-points) to 34 s (32 atoms, 77 k-points) on 16 vCPUs, summing to 66 s.", "Together these used 79 vCPU-minutes and 5 s of an H100.", "These runs were for 5 cuts of its faces together."]}}